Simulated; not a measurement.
{"formula": "ScNb2Ru3", "space_group": "P4/mmm", "property": "orbital make-up of the electronic states", "method": {"name": "r²SCAN, with Löwdin's projections of the states", "program": "our DFT code", "known_error": "In our tests on 61 crystals, our DFT code and VASP agreed within 0.05 eV on a centre and 1 point on a share nine times in ten, but another choice of orbitals often changes a share by 10 to 60% of itself, and typically moves a centre by 0.1 eV, or by 0.3 for an early metal's d and 0.7 for a metal's p."}, "notes": ["Our DFT code projects the states on free atoms' orbitals, made orthogonal by Löwdin's method, and our own script averages over energy, so counts and shares are approximate.", "A shell's centre is the mean energy of the middle 80% of its filled states, over all its element's atoms, and its marks are the means around their 10% and 90% points. Its count includes its share of the bonds, so a formally empty shell has one too.", "Energies are from the Fermi level, and states are counted down to −12 eV, or −17 for Sc 3d and Nb 4d. A shell may have gaps between its marks, so its centre is a mean and needn't be a level. Weight in a distant band can pull a mark far out, and the centre too.", "Densities of states are of both spins, and are converged to about 5%, except beside narrow peaks and in dips. Those at the Fermi level are averaged over about 0.1 eV, so beside a steep edge they take in its tail.", "The rest of the states lies in shells that aren't named, such as most elements' outer s, or in no orbital, as between the atoms. Most metals' empty p shells aren't projected on, so their neighbours' counts and shares take in part of that weight.", "The d shell of Sc is wide enough to take in part of the neighbours' states, so its weight in the filled states and at the Fermi level can be too high."], "caution": "The crystal's structure or ground state is in some doubt; see the notes after the results.", "values": {"filled_shells": {"Sc 3d": {"electrons_per_atom": 1.8, "centre_eV": -2.69, "lower_mark_eV": -4.5, "upper_mark_eV": -1.1}, "Nb 4d": {"electrons_per_atom": 4.0, "centre_eV": -3.56, "lower_mark_eV": -5.3, "upper_mark_eV": -1.1}, "Ru 4d": {"electrons_per_atom": 7.3, "centre_eV": -3.24, "lower_mark_eV": -4.9, "upper_mark_eV": -1.7}}, "states_at_the_fermi_level_per_eV_per_atom": 0.56, "mean_states_per_eV_per_atom_in_ranges_from_the_fermi_level": {"−1.5 to 0 eV": 0.36, "−0.3 to 0 eV": 0.38, "0 to 0.3 eV": 1.01, "0 to 1.5 eV": 1.32}, "shares_at_the_fermi_level_percent": {"Ru 4d": 45, "Nb 4d": 43, "Sc 3d": 5, "the rest": 7}, "states_at_the_fermi_level_per_eV_per_atom_of_its_element": {"Sc 3d": 0.15, "Nb 4d": 0.72, "Ru 4d": 0.5}}, "structure": {"cell": {"a": 3.166, "c": 9.542}, "sites": [["Sc", "1a", 0, 0, 0], ["Nb", "2g", 0, 0, 0.3336], ["Ru", "1d", 0.5, 0.5, 0.5], ["Ru", "2h", 0.5, 0.5, 0.1752]], "relaxed_in": "r²SCAN", "starting_structure": "a calculated one from the Alexandria database"}, "ground_state": {"method": "r²SCAN", "program": "our DFT code", "energy_above_hull_meV_per_atom": 30, "magnetic_order": "ferromagnetic", "kind_of_order_is_decided_in_this_method": false}, "notes_on_the_results": {"notes": ["Within 1.5 eV of the Fermi level the density of states, per eV and atom and averaged over about 0.1 eV, is highest (1.61) at +0.40 eV. Within 1.5 eV of the Fermi level it is lowest (0.28) at −0.35 eV.", "The remaining notes are on the crystal's structure and ground state.", "The magnetic order is undecided, since the lowest states are too close to rank with confidence. DFT often gives a metal weak moments that the real one lacks, so this one's may not be real."]}, "run_times": {"this_property": ["Our DFT code, r²SCAN single point with density of states, 2 runs (6 atoms, 3,087-point k-mesh for the density of states, spin-polarised): 22 s (484 k-points) and 42 s (1,734 k-points) on 16 vCPUs (AMD EPYC)."]}}